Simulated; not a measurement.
{"formula": "Ba2Au3P", "space_group": "Pmm2", "property": "plasma frequency and Fermi velocity", "method": {"name": "r²SCAN", "program": "The DFT code and BoltzTraP2 26.3.1", "known_error": "In our tests on 28 metals, its plasma frequencies missed the measured ones by 13% in the median and were mostly too high, most of all in the magnets Fe and FeSn, at 1.7 and 2.6 times the measured."}, "notes": ["BoltzTraP2 interpolated the bands from 234 irreducible k-points. The sums over the Fermi surface are at 300 K, without spin–orbit coupling. The plasma frequency is Drude's, unscreened. All electrons are taken to have one mean free path λ, which isn't calculated. Correlations that make electrons heavier are left out."], "structure": {"cell": {"a": 4.486, "b": 4.513, "c": 8.081}, "sites": [["Ba", "1a", 0, 0, 0], ["Ba", "1b", 0, 0.5, 0.4925], ["Au", "1c", 0.5, 0, 0.3051], ["Au", "1c", 0.5, 0, 0.6543], ["Au", "1d", 0.5, 0.5, 0.8571], ["P", "1d", 0.5, 0.5, 0.174]], "relaxed_in": "r²SCAN", "starting_structure": "a calculated one from the Alexandria database"}, "values": {"plasma_frequency_eV": 3.43, "rms_fermi_velocity_1e5_m_per_s": 5.8, "resistivity_times_mean_free_path_1e-16_ohm_m2": 26.6, "lowest_plasma_frequency_eV": 2.19, "highest_plasma_frequency_eV": 4.39, "resistivity_times_mean_free_path_along_best_axis_1e-16_ohm_m2": 19.4, "resistivity_times_mean_free_path_along_worst_axis_1e-16_ohm_m2": 48.9}, "ground_state": {"method": "r²SCAN", "program": "dft", "energy_above_hull_meV_per_atom": 50, "magnetic_order": "none"}, "notes_on_the_results": {"notes": ["The plasma frequency is 4.39 eV along c, 3.36 along b and 2.19 along a, with a root mean square of 3.43. On their own k-mesh, these sums have 0.37 states per eV and atom at the Fermi level.", "The resistivity times λ is 19.4 × 10⁻¹⁶ Ω m² along c, 24.6 along b and 48.9 along a, with a harmonic mean of 26.6."]}, "run_times": {"this_property": ["r²SCAN single point with band energies (6 atoms, 280 k-points, bands at 90 k-points): 31 s on 4 vCPUs (AMD EPYC).", "r²SCAN single point with band energies, 2 runs (6 atoms, 280 k-points): 6 s (bands at 234 k-points) and 18 s (bands at 320 k-points) on 16 vCPUs (AMD EPYC).", "BoltzTraP2, band interpolation and Boltzmann transport, 2 runs (6 atoms, 3 bands): 4 s (90 irreducible k-points) and 4 s (234 irreducible k-points) on 4 vCPUs (AMD EPYC).", "Together these used 9.0 vCPU-minutes."]}}